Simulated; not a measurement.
{"formula": "RbTlO2", "space_group": "R-3m", "property": "Seebeck coefficient against doping and temperature", "of": {"carriers": "holes"}, "method": {"name": "Boltzmann equation at a constant relaxation time, on r²SCAN's bands with spin–orbit coupling", "program": "The DFT code and BoltzTraP2 26.3.1", "known_error": "In our only tests with gaps over 1 eV in r²SCAN, on three oxides and TiCoSb, whose gaps reach 2.2 eV, it fell short of all 14 measured coefficients, typically by a third."}, "notes": ["BoltzTraP2 interpolated the bands from 307 k-points that symmetry leaves distinct, and misses further points near the edges by about 1 meV.", "Each mass is that of one parabolic band with as many holes and the same conductivity or Seebeck coefficient.", "The values without an axis are for grains of all orientations side by side.", "While one sign of carrier conducts, the coefficient depends on how the relaxation time changes with energy, and not on its length. The second set of values has scattering in proportion to the density of states, which in doped crystals missed measurements by more, nearly always falling short, and sometimes had the wrong sign.", "Doping only moves the Fermi level in the static crystal's bands, which is crude at 10²¹ per cm³. Phonon drag and polarons are left out, and whether the crystal can be so doped or so heated isn't calculated.", "The remaining notes are on the crystal's structure and ground state.", "The gap in r²SCAN is typically 20 to 30% too narrow, by our tests."], "caution": "Some of these results are doubtful; see the notes after them.", "values": {"net_doping_per_cm3": [1e+18, 1e+19, 1e+20, 1e+21], "seebeck_coefficient_microvolt_per_K": {"300 K": [756, 558, 364, 189], "600 K": [866, 668, 470, 276], "900 K": [766, 710, 514, 317]}, "seebeck_coefficient_with_scattering_by_density_of_states_microvolt_per_K": {"300 K": [606, 409, 223, 85], "600 K": [771, 574, 377, 197], "900 K": [-720, 478, 459, 271]}, "seebeck_coefficient_by_axis_microvolt_per_K": {"a": {"300 K": [755, 557, 362, 188], "600 K": [861, 663, 465, 271], "900 K": [773, 703, 506, 309]}, "c": {"300 K": [762, 564, 369, 194], "600 K": [891, 693, 495, 303], "900 K": [741, 741, 545, 348]}}, "conductivity_over_relaxation_time_1e18_per_ohm_m_s": {"300 K": [0.013, 0.13, 1.3, 12], "600 K": [0.0086, 0.086, 0.85, 8.1], "900 K": [0.0074, 0.068, 0.67, 6.6]}, "conductivity_over_relaxation_time_by_axis_1e18_per_ohm_m_s": {"a": {"300 K": [0.017, 0.17, 1.7, 15], "600 K": [0.011, 0.11, 1.1, 10], "900 K": [0.0088, 0.082, 0.81, 7.9]}, "c": {"300 K": [0.0061, 0.061, 0.6, 5.4], "600 K": [0.0044, 0.044, 0.44, 4.3], "900 K": [0.0045, 0.04, 0.4, 3.9]}}, "undoped_seebeck_coefficient_microvolt_per_K": {"900 K": -555}, "undoped_seebeck_coefficient_with_scattering_by_density_of_states_microvolt_per_K": {"900 K": -643}, "undoped_seebeck_coefficient_by_axis_microvolt_per_K": {"a": {"900 K": -543}, "c": {"900 K": -590}}, "undoped_conductivity_over_relaxation_time_1e18_per_ohm_m_s": {"900 K": 0.0073}, "undoped_conductivity_over_relaxation_time_by_axis_1e18_per_ohm_m_s": {"a": {"900 K": 0.008}, "c": {"900 K": 0.006}}, "undoped_carriers_of_each_sign_per_cm3": {"900 K": 8.6e+16}, "fermi_level_below_the_valence_band_top_eV": {"300 K": [-0.14, -0.08, -0.02, 0.05], "600 K": [-0.38, -0.26, -0.14, -0.02], "900 K": [-0.64, -0.46, -0.28, -0.1]}, "conductivity_mass_in_electron_masses": {"300 K": [2.1, 2.1, 2.2, 2.4], "600 K": [3.3, 3.3, 3.3, 3.5], "900 K": [4.2, 4.2, 4.2, 4.3]}, "seebeck_mass_in_electron_masses": {"300 K": [7.6, 7.7, 7.8, 8.7], "600 K": [9.0, 9.0, 9.0, 9.1], "900 K": [8.4, 8.4, 8.4, 8.4]}, "highest_power_factor_over_relaxation_time_1e10_W_per_m_K2_s": {"300 K": 42, "600 K": 62, "900 K": 66}, "doping_at_that_power_factor_per_cm3": {"300 K": 1e+21, "600 K": 1e+21, "900 K": 1e+21}, "seebeck_coefficient_at_that_power_factor_microvolt_per_K": {"300 K": 189, "600 K": 276, "900 K": 317}, "gap_of_these_bands_eV": 1.27}, "structure": {"cell": {"a": 3.484, "c": 19.192}, "sites": [["Rb", "3a", 0, 0, 0], ["Tl", "3b", 0, 0, 0.5], ["O", "6c", 0, 0, 0.2281]], "relaxed_in": "r²SCAN", "starting_structure": "a calculated one from the Materials Project"}, "ground_state": {"method": "r²SCAN", "program": "dft", "energy_above_hull_meV_per_atom": 0, "magnetic_order": "none"}, "notes_on_the_results": {"notes": ["The undoped crystal's own electrons and holes change the coefficient by 10 μV/K or more up to 10¹⁸ per cm³ at 900 K, and the second set's often at heavier doping and lower temperature too. Those values hang on the gap, and on giving electrons and holes the same relaxation time. r²SCAN usually makes a gap too narrow. HSE06 gives these bands a gap of 2.02 eV.", "The bands have a gap of 1.27 eV, against a gap of 1.29 eV without spin–orbit coupling.", "Within 0.3 eV of their top, the valence bands have maxima at the zone-boundary point k = (0, 0, 1.5) (one valley), at the zone-boundary point k = (0.5, 0, 0.5) (3 valleys, 0.02 eV lower), at the zone-boundary point k = (0, 0, 1.5) (one valley, 0.10 eV lower), at the zone-boundary point k = (0.5, 0, 0.5) (3 valleys, 0.17 eV lower) and further off at other points. Here k is in the reciprocal axes of the conventional cell. Valleys with a barrier of under 15 meV between them count as one.", "The undoped values hang on the gap, and the coefficient above all on the assumption that electrons and holes have the same relaxation time. At 900 K they hold only for a perfect crystal, since a real one's defects can outnumber so few carriers. At 900 K the coefficient can be tens of μV/K off, since the sums count no state over 18 kT from the Fermi level. At 300 and 600 K the gap is too wide for the sums to give them.", "The highest power factor is sought among the dopings of 10¹⁷ to 10²¹ per cm³ that give the coefficient the carriers' own sign, and leave the Fermi level within 0.5 eV of the gap. At 300, 600 and 900 K it is still rising at one of those limits."]}, "run_times": {"this_property": ["r²SCAN+SOC single point with band energies, 2 runs (4 atoms, 196 k-points): 11 s (bands at 66 k-points) and 11 s (bands at 92 k-points) on 4 vCPUs (AMD EPYC).", "r²SCAN+SOC single point with band energies (4 atoms, 196 k-points, bands at 185 k-points): 13 s on 16 vCPUs (Intel Xeon).", "BoltzTraP2, band interpolation and Boltzmann transport (4 atoms, 6 bands, 307 irreducible k-points): 6 s on 4 vCPUs (AMD EPYC).", "BoltzTraP2, band interpolation and search for valleys (4 atoms, 6 bands, 307 irreducible k-points): 4 s on 4 vCPUs (AMD EPYC).", "Together these used 5.6 vCPU-minutes."]}}